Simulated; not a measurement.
{"formula": "Ra2CaOsO6", "space_group": "Fm-3m", "property": "Mössbauer parameters", "of": {"nucleus": "189Os"}, "method": {"name": "r²SCAN", "program": "dft", "known_error": "These runs use the DFT code's usual PAW data, as the ground state did."}, "notes": ["The parameters are for atoms at rest. Velocities are for the γ ray of 36.2 keV. The coupling is eQVzz, for the ground level's tabulated quadrupole moment Q of +860 mb (Stone, IAEA, INDC(NDS)-0833, 2021).", "The hyperfine field rests on the calculated magnetic order, leaves out its orbital and dipolar parts, which can be as large, and isn't given as a value. It has hardly been tested at this nucleus, and may be several times off.", "The isomer shift is against a source of ¹⁸⁹Ir, from the density at the nucleus by a straight line that is fitted to the measured shifts of 5 sites. So few sites, none of them in an alloy, make the known error itself unsure, and three of them are complex ions, which we calculated in salts of our own choice. We haven't compared this nucleus's calculated couplings with measured ones.", "Spin–orbit coupling is left out, which can move the gradients at and beside Os. In our tests it moved some heavy elements' by next to nothing, and Bi's in Bi₂Se₃ by over half.", "The gradients are those of the magnetic state, whose order, uneven filling of the orbitals or slight distortion can give a site a gradient or an asymmetry that the structure's symmetry forbids.", "The gradient at Os depends on how its open d shell is filled, which spin–orbit coupling, left out here, can change. In our tests on four salts of Fe with nearly degenerate d orbitals, the splittings were mostly 1.6 to 3 times too large.", "The remaining notes are on the crystal's structure and ground state.", "Nearly all the compounds of Ra from which the hull is built are copies of like elements' compounds, so a missing competing phase is likelier than usual.", "Without a U, r²SCAN can turn an insulating oxide or halide with moments into a metal.", "The magnetic orders were compared without spin–orbit coupling, which is strong on Os, and can change which is lowest.", "r²SCAN can give a metal moments that are too large, or that the real one lacks, and can choose the wrong order."], "caution": "The crystal's structure or ground state is in some doubt; see the notes after the results.", "values": {"sites": {"Os": {"isomer_shift_mm_per_s": -0.95, "quadrupole_coupling_mm_per_s": -8.49, "Vzz_1e21_V_per_m2": -11.9, "asymmetry": 0, "Vzz_axis": "along ⟨111⟩", "contact_hyperfine_field_T": null}}}, "structure": {"cell": {"a": 8.461}, "sites": [["Ra", "8c", 0.25, 0.25, 0.25], ["Ca", "4a", 0, 0, 0], ["Os", "4b", 0.5, 0.5, 0.5], ["O", "24e", 0.2721, 0, 0]], "relaxed_in": "r²SCAN", "starting_structure": "a guess, made by putting other elements into another crystal's structure, with its cell estimated from like compounds, by learned potentials and a fit to DFT's volumes"}, "ground_state": {"method": "r²SCAN", "program": "dft", "energy_above_hull_meV_per_atom": 0, "magnetic_order": "antiferromagnetic"}, "notes_on_the_results": {"notes": ["At Os the calculation gives a contact hyperfine field of size 73.0 T.", "By Löwdin's projections in the DFT code, Os's d orbitals hold 5.60 electrons, and dxy + dx²−y² − (dxz + dyz)/2 − dz² is −0.13, with z along the axis of Vzz. These counts move charge from anions to cations, so they compare only between sites with like neighbours, and to about 0.03 electron. A positive imbalance makes Vzz more positive, but uneven p orbitals, which aren't counted, often outweigh it.", "The structure's symmetry would allow no gradient at Os, but the magnetic order, or a distortion too slight to be shown, breaks that symmetry.", "The remaining notes are on the crystal's structure and ground state.", "The Os ions lie on a symmetry axis and, by a rough count from the net moment, may have their d level partly filled. Uniform strains that split it led to no clearly lower state, but no run started from a Jahn–Teller distortion that alternates from ion to ion. So r²SCAN could have missed a gap that needs such a distortion, or an order of the orbitals or charges.", "In its magnetic order, a distortion shifts atoms by up to 0.01 Å, which is averaged out in the structure that is given.", "Spin–orbit coupling takes the ground state's density of states at the Fermi level from 0.53 to 0.41 per eV per atom."]}, "run_times": {"this_property": ["r²SCAN single point with electric field gradients (20 atoms, 784 k-points, spin-polarised): 59 s on 16 vCPUs (Intel Xeon).", "r²SCAN single point with electric field gradients on a coarser k-mesh as a check (20 atoms, 338 k-points, spin-polarised): 2.5 min on 4 vCPUs (Intel Xeon).", "r²SCAN single point (20 atoms, 432 k-points, spin-polarised): 41 s on 16 vCPUs (Intel Xeon).", "Together these used 36 vCPU-minutes."]}}